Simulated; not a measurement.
{"formula": "Sr2CaAlO4F", "space_group": "Fmmm", "property": "electronic permittivity and Born charges", "method": {"name": "HSE06 perturbation theory, with the ions held, on the structure from r²SCAN", "program": "dft", "known_error": "In our tests of HSE06 on 19 crystals without moments, the electronic permittivity was typically 2% from the measured one, and at worst 35% too low."}, "notes": ["The indices and the reflectance, at normal incidence, hold well below the gap and above the vibrations, and the polarisability is by Clausius and Mossotti's relation. A single permittivity is a mean over directions, and the single index and the reflectance follow from the mean electronic permittivity. The principal indices are listed lowest first, and the birefringence is their spread.", "Tensors have x along a and y in the plane of a and b, and a Born tensor is that of the atom at its site's listed position, with a row for each direction of the field. An element's sites are numbered in the structure's order.", "The structure's stability wasn't tested in HSE06.", "The remaining notes are on the crystal's structure and ground state.", "The gap in r²SCAN is typically 20 to 30% too narrow, by our tests."], "values": {"electronic_permittivity": 3.1, "refractive_index": 1.76, "principal_refractive_indices": [1.756, 1.761, 1.765], "birefringence": 0.008, "reflectance_below_the_gap": 0.076, "electronic_polarisability_Å3_per_formula_unit": 11.9, "electronic_permittivity_tensor": [[3.1, 0, 0], [0, 3.11, 0], [0, 0, 3.08]], "born_charges_e": [{"site": "Sr1", "mean": 2.47, "tensor": [[2.55, 0, 0], [0, 2.59, 0], [0, 0, 2.26]]}, {"site": "Sr2", "mean": 2.45, "tensor": [[2.21, 0, 0], [0, 2.67, 0], [0, 0, 2.46]]}, {"site": "Ca", "mean": 2.41, "tensor": [[2.59, 0, 0], [0, 2.12, 0], [0, 0, 2.5]]}, {"site": "Al", "mean": 2.43, "tensor": [[2.33, 0, 0], [0, 2.26, 0], [0, 0, 2.71]]}, {"site": "O1", "mean": -2.1, "tensor": [[-1.87, 0, 0], [0, -2.25, -0.27], [0, -0.23, -2.18]]}, {"site": "O2", "mean": -2.1, "tensor": [[-2.23, 0, 0.24], [0, -1.9, 0], [0.21, 0, -2.17]]}, {"site": "F", "mean": -1.36, "tensor": [[-1.49, -0.06, 0], [-0.09, -1.36, 0], [0, 0, -1.22]]}]}, "structure": {"cell": {"a": 9.25, "b": 9.504, "c": 10.973}, "sites": [["Sr", "8f", 0.25, 0.25, 0.25], ["Sr", "8h", 0, 0.1674, 0], ["Ca", "8g", 0.3316, 0, 0], ["Al", "8i", 0, 0, 0.2496], ["O", "16m", 0, 0.1404, 0.3543], ["O", "16n", 0.1475, 0, 0.1455], ["F", "8e", 0.25, 0.25, 0]], "relaxed_in": "r²SCAN", "starting_structure": "a calculated one from the Materials Project"}, "ground_state": {"method": "r²SCAN", "program": "dft", "energy_above_hull_meV_per_atom": 15, "magnetic_order": "none"}, "run_times": {"this_property": ["HSE06 single point (18 atoms, 16 k-points): 7 s on 16 vCPUs (AMD EPYC).", "HSE06 DFPT permittivity and Born charges with their ground state (18 atoms, 16 k-points, further k-points of its own for the field's response): 53 s on 16 vCPUs (Intel Xeon).", "Together these used 16 vCPU-minutes."]}}